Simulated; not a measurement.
{"formula": "CeS2", "space_group": "P2_1/c", "property": "orbital make-up of the electronic states", "method": {"name": "r²SCAN, with Löwdin's projections of the states", "program": "our DFT code", "known_error": "In our tests on 61 crystals, our DFT code and VASP agreed within 0.05 eV on a centre and 1 point on a share nine times in ten, but another choice of orbitals often changes a share by 10 to 60% of itself, and typically moves a centre by 0.1 eV, or by 0.3 for an early metal's d and 0.7 for a metal's p."}, "notes": ["Our DFT code projects the states on free atoms' orbitals, made orthogonal by Löwdin's method, and our own script averages over energy, so counts and shares are approximate.", "A shell's centre is the mean energy of the middle 80% of its filled states, over all its element's atoms, and its marks are the means around their 10% and 90% points. Its count includes its share of the bonds, so a formally empty shell has one too.", "Energies are from the Fermi level, and states are counted down to −12 eV, or −17 for Ce 5d and S 3p. A shell may have gaps between its marks, so its centre is a mean and needn't be a level. Weight in a distant band can pull a mark far out, and the centre too.", "Densities of states are of both spins, and are converged to about 5%, except beside narrow peaks and in dips. Those at the Fermi level are averaged over about 0.1 eV, so beside a steep edge they take in its tail.", "Most metals' empty p shells aren't projected on, so their neighbours' counts and shares take in part of that weight.", "The d shell of Ce is wide enough to take in part of the neighbours' states, so its weight in the filled states and at the Fermi level can be too high.", "These states are calculated without spin–orbit coupling, which would split Ce 4f.", "The remaining notes are on the crystal's structure and ground state.", "r²SCAN leaves the 4f electron of trivalent Ce at the Fermi level, which can make an insulator a metal. A partly filled 4f shell has several states in r²SCAN, and a calculation can end in one that is up to 0.1 eV per atom above the lowest.", "r²SCAN can give a metal moments that are too large, or that the real one lacks, and can choose the wrong order."], "caution": "Some of these results are doubtful; see the notes after them.", "structure": {"cell": {"a": 8.152, "b": 4.083, "c": 8.122, "beta": 90.15}, "sites": [["Ce", "4e", 0.2229, 0.2121, 0.3718], ["S", "4e", 0.1345, 0.7395, 0.1258], ["S", "4e", 0.4971, 0.6525, 0.3937]], "relaxed_in": "r²SCAN", "starting_structure": "a calculated one from the Materials Project"}, "values": {"filled_shells": {"Ce 5d": {"electrons_per_atom": 1.8, "centre_eV": null, "lower_mark_eV": null, "upper_mark_eV": -2.4}, "Ce 4f": {"electrons_per_atom": 1.2, "centre_eV": -0.43, "lower_mark_eV": -2.7, "upper_mark_eV": -0.1}, "S 3p": {"electrons_per_atom": 4.5, "centre_eV": -3.51, "lower_mark_eV": -5.8, "upper_mark_eV": -1.9}}, "states_at_the_fermi_level_per_eV_per_atom": 0.029, "mean_states_per_eV_per_atom_in_ranges_from_the_fermi_level": {"−1.5 to 0 eV": 0.3, "−0.3 to 0 eV": 1.11, "0 to 0.3 eV": 0.011, "0 to 1.5 eV": 1.0}, "shares_at_the_fermi_level_percent": {"Ce 4f": 95, "Ce 5d": 3, "S 3p": 2}, "states_at_the_fermi_level_per_eV_per_atom_of_its_element": {"Ce 5d": 0.002, "Ce 4f": 0.082, "S 3p": 0.001}}, "ground_state": {"method": "r²SCAN", "program": "our DFT code", "energy_above_hull_meV_per_atom": 8, "magnetic_order": "ferromagnetic", "kind_of_order_is_decided_in_this_method": false}, "notes_on_the_results": {"notes": ["Part of Ce 5d lies far down, among the s bands, which pull its lower mark down to −12.6 eV, and can pull its centre too, which comes out at −4.61 eV, so neither is given as a value.", "Averaged over about 0.1 eV, the curve that gives the ranges' means has 0.143 at its own Fermi level, so the figures at the Fermi level depend much on how the states are smeared and sampled.", "Within 1.5 eV of the Fermi level the density of states, per eV and atom and averaged over about 0.1 eV, is highest (3.56) at the upper end of that range. Unaveraged, it is under 0.002, as in a gap or a very light band, from about −0.82 to −0.33 eV.", "The remaining notes are on the crystal's structure and ground state.", "The magnetic order is undecided, since the lowest states are too close to rank with confidence.", "The ground state's bands, in r²SCAN, touch or overlap only slightly, and that functional can close a real gap."]}, "run_times": {"this_property": ["Our DFT code, r²SCAN single point with density of states (12 atoms, 225 k-points, 1,024-point k-mesh for the density of states, spin-polarised): 3.5 min on 16 vCPUs (AMD EPYC)."]}}